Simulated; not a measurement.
{"formula": "VTe3", "space_group": "P2_1/m", "property": "relaxed structure and formation energy", "method": {"name": "r²SCAN+rVV10", "program": "dft", "known_error": "On crystals of molecules or chains in our tests, it missed measured formation enthalpies by 0.07 eV per atom and volumes by 3% on average. Its competing phases and elements may have used any of our builds. Put on one zero, their energies agreed within 0.13 meV per atom in nine of ten, but about one magnetic run in fifty ended in another state."}, "notes": ["The values with spin–orbit coupling rest on a further run, with no atom moved and the spins started along c. All the others leave it out.", "The hull is built from a list of measured and predicted phases of these elements, in the same method. Most of those were relaxed by a learned potential and then loosely by DFT, which in a few left the potential's cell as it was.", "In our tests the cohesive energies of 22 transition metals missed by 0.4 eV per atom on average, and a compound carries its elements' errors in proportion.", "The states at the Fermi level are averaged over about 0.1 eV.", "A label such as V1 counts that element's sites, in the structure's order.", "The formation energy is relative to bcc V and trigonal Te.", "r²SCAN+rVV10 can give a metal moments that are too large, or that the real one lacks, and can choose the wrong order."], "caution": "Some of these results are doubtful; see the notes after them.", "structure": {"cell": {"a": 10.883, "b": 3.689, "c": 17.422, "beta": 107.84}, "sites": [["V", "2e", 0.0256, 0.25, 0.383], ["V", "2e", 0.3255, 0.25, 0.0186], ["V", "2e", 0.3671, 0.25, 0.6836], ["Te", "2e", 0.1234, 0.25, 0.5628], ["Te", "2e", 0.4353, 0.25, 0.2435], ["Te", "2e", 0.4795, 0.25, 0.9179], ["Te", "2e", 0.5446, 0.25, 0.4075], ["Te", "2e", 0.772, 0.25, 0.5836], ["Te", "2e", 0.7803, 0.25, 0.2627], ["Te", "2e", 0.8342, 0.25, 0.0835], ["Te", "2e", 0.8179, 0.25, 0.9224], ["Te", "2e", 0.94, 0.25, 0.7325]], "relaxed_in": "r²SCAN+rVV10", "before_relaxation": {"source": "a guess, made by putting other elements into a known structure and scaling its cell", "space_group": "P2_1/m", "cell": {"a": 11.009, "b": 3.748, "c": 16.923, "beta": 108.86}, "sites": [["V", "2e", 0.0329, 0.25, 0.384], ["V", "2e", 0.3394, 0.25, 0.0399], ["V", "2e", 0.3846, 0.25, 0.7071], ["Te", "2e", 0.1206, 0.25, 0.5671], ["Te", "2e", 0.4151, 0.25, 0.2224], ["Te", "2e", 0.4608, 0.25, 0.9078], ["Te", "2e", 0.5875, 0.25, 0.4099], ["Te", "2e", 0.7616, 0.25, 0.5821], ["Te", "2e", 0.7782, 0.25, 0.2526], ["Te", "2e", 0.8208, 0.25, 0.0732], ["Te", "2e", 0.8302, 0.25, 0.9251], ["Te", "2e", 0.9384, 0.25, 0.7332]]}}, "values": {"formation_energy_eV_per_atom": -0.291, "energy_above_hull_meV_per_atom": 119, "cohesive_energy_eV_per_atom": 3.4, "band_gap_eV": 0.0, "states_at_fermi_level_per_eV_per_atom": 0.32, "unenhanced_sommerfeld_coefficient_mJ_per_K2_per_mol_of_atoms": 0.75, "density_g_per_cm3": 6.49, "volume_Å3_per_atom": 27.74, "magnetic_order": "antiferromagnetic", "kind_of_order_is_decided_in_this_method": true, "net_moment_μB_per_formula_unit": 0.0, "formation_energy_with_spin_orbit_eV_per_atom": -0.288, "band_gap_with_spin_orbit_eV": 0.0, "states_at_fermi_level_with_spin_orbit_per_eV_per_atom": 0.34, "dimensions_of_bonding": 1, "is_polar": false, "nearest_neighbours_Å": {"Te–Te": 2.68, "V–Te": 2.77}, "neighbours": {"V1": "8 Te at 2.79 to 2.98 Å", "V2": "8 Te (5 at 2.77, 2 at 2.81 and 1 at 3.73 Å) and 2 V at 3.69 Å", "V3": "7 Te (4 at 2.79, 2 at 2.82 and 1 at 2.84 Å)", "Te1": "4 V (2 at 2.80, 1 at 2.84 and 1 at 2.98 Å)", "Te2": "1 Te at 2.74 Å and 3 V (2 at 2.82 and 1 at 3.73 Å)", "Te3": "3 V at 2.77 Å and 2 Te at 3.32 Å", "Te4 and Te5": "2 Te (1 at 2.68 to 2.74 and 1 at 3.30 Å) and 2 V at 2.79 Å", "Te6": "3 V (2 at 2.79 and 1 at 2.84 Å)", "Te7, Te8 and Te9": "1 Te at 2.68 to 2.76 Å and 2 V at 2.77 to 2.84 Å"}, "lowest_mixture_of_other_formulas": [{"formula": "VTe2", "space_group": "Pa-3", "share_of_atoms": 0.75, "formation_energy_eV_per_atom": -0.547, "structure_is_by_analogy": true}, {"formula": "Te", "share_of_atoms": 0.25}], "energy_above_that_mixture_meV_per_atom": 119}, "notes_on_the_results": {"notes": ["DFT reaches this structure both by itself and after a learned potential has taken the relaxation's first steps. No distortion of lower symmetry was looked for, except any that an order of spins or orbitals brings, so the crystal may be unstable against one.", "The crystal's relaxation moved far from the starting structure.", "Through its 8 Te, V1 shares faces with 2 V, edges with 4 V, and a corner with 1 V. Through its 8 Te, V2 shares faces with 2 V, edges with 2 V, and corners with 2 V. Through its 7 Te, V3 shares faces with 2 V, edges with 2 V, and corners with 3 V.", "The strongest bonds, judged by their lengths, form chains, and the shortest contact between those is Te–Te at 3.35 Å.", "Another structure of this formula, one built by analogy with a form of CrTe₃, in space group P2_1/c, lies 62 meV per atom below the crystal. That structure has a formation energy of −0.353 eV per atom and 28.6 Å³ per atom, and is listed with 32 atoms in its primitive cell. On its own mesh of k-points, that structure's gap is 0.5 eV in r²SCAN+rVV10 (a full calculation may find another magnetic order, and a gap that differs by about 1 eV).", "In its magnetic order, a distortion strains the crystal by up to 0.4% and shifts atoms by up to 0.03 Å, which is averaged out in the structure that is given."]}, "run_times": {"relaxation_and_ground_state": ["The learned potential PET-OMat, first guess at the structure, which DFT may not use (24 atoms): 17 s on 4 vCPUs (AMD EPYC).", "r²SCAN+rVV10 single point, 50 runs: from 13 s (24 atoms, 72 k-points, spin-polarised, light settings) to 2.0 min (48 atoms, 36 k-points, spin-polarised, light settings) on 16 vCPUs, summing to 43 min.", "r²SCAN+rVV10 relaxation, 5 runs (spin-polarised): from 82 s (24 atoms, 24 k-points, 11 steps) to 8.8 min (48 atoms, 36 k-points, 9 steps) on 16 vCPUs (Intel Xeon), summing to 26 min.", "r²SCAN+rVV10 single point with band energies (48 atoms, 84 k-points, bands at 110 k-points, spin-polarised): 10 min on 16 vCPUs (Intel Xeon).", "r²SCAN+rVV10 single point with density of states (48 atoms, 18 k-points, 144-point k-mesh for the density of states, spin-polarised): 2.3 min on 16 vCPUs (AMD EPYC).", "r²SCAN+rVV10+SOC single point with density of states (48 atoms, 18 k-points, 144-point k-mesh for the density of states): 2.2 h on 16 vCPUs (AMD EPYC).", "Together these used 56 vCPU-hours."]}}